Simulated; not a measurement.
{"formula": "Fe2Pt", "space_group": "Fd-3m", "property": "magnetic ground state among collinear orders", "method": {"name": "r²SCAN", "program": "dft", "known_error": "On metals of V to Ni other than oxides and halides in our tests, it told rightly whether a magnet has a net moment or is an antiferromagnet in 82 of 96, made strong magnets' net moments 14% too large on average, and gave moments to 13 of 22 that have no magnetic order. Its competing phases and elements may have used any of our builds. Put on one zero, their energies agreed within 0.13 meV per atom in nine of ten, but about one magnetic run in fifty ended in another state."}, "notes": ["The moments are spins alone, and a site's is that within a sphere whose radius is about 0.4 of its atom's shortest bond.", "The values with spin–orbit coupling rest on a further run, with no atom moved and the spins started along c. All the others leave it out.", "Moments that are too large can reverse the polarisation's sign, as they do in iron.", "r²SCAN puts the magnetic metals Cr, Fe and Co too low in energy beside many of their compounds, so one that has been made can seem unstable, most of all where that element is among its competing phases.", "In our tests r²SCAN made most magnetic metals' net moments too large, a few by over half. A weak moment can be several times too large, and even a large one may not be real."], "caution": "Some of these results are doubtful; see the notes after them.", "values": {"magnetic_order": "ferromagnetic", "kind_of_order_is_decided_in_this_method": true, "net_moment_μB_per_formula_unit": 6.01, "magnetisation_T": 1.8, "site_moments_μB": {"Fe": 2.9, "Pt": 0.38}, "spin_polarisation_at_fermi_level_percent": -49, "with_spin_orbit": {"sizes_of_spin_moments_μB": {"Fe": 2.91, "Pt": 0.36}, "net_spin_moment_μB_per_formula_unit": 6.0}, "without_it_on_the_same_k_points": {"sizes_of_spin_moments_μB": {"Fe": 2.91, "Pt": 0.38}, "net_spin_moment_μB_per_formula_unit": 6.02}, "list_of_orders": [{"order": "parallel spins", "energy_meV_per_magnetic_atom": 0}, {"order": "spins opposed in 1/4 of the Fe–Fe pairs at 2.40 Å and half at 4.15 Å", "energy_meV_per_magnetic_atom": 217}, {"order": "spins opposed in 1/3 of the Fe–Fe pairs at 2.40 Å and 2/3 at 4.15 Å", "energy_meV_per_magnetic_atom": 254}, {"order": "spins opposed in 2/3 of the Fe–Fe pairs at 2.40 Å and 2/3 at 4.15 Å", "energy_meV_per_magnetic_atom": 413}]}, "structure": {"origin_choice": 2, "cell": {"a": 6.776}, "sites": [["Fe", "16c", 0, 0, 0], ["Pt", "8b", 0.375, 0.375, 0.375]], "relaxed_in": "r²SCAN", "starting_structure": "a calculated one from the Open Quantum Materials Database"}, "ground_state": {"method": "r²SCAN", "program": "dft", "energy_above_hull_meV_per_atom": 90}, "notes_on_the_results": {"notes": ["By their coarse meshes of k-points, the list's energies can be several meV off.", "The polarisation is averaged over about 0.1 eV, and is negative since it favours the minority spin.", "Another structure of this formula, one from Alexandria in space group I4_1/amd, lies 55 meV per atom below the crystal.", "This is the lowest state found from seven collinear starts. The list's distances and energies, per Fe, are from rougher runs with fewer k-points, on the structure relaxed from parallel spins. With the two compared states relaxed and with the full k-points, the best other state lies 204 meV per Fe higher. The list leaves out further states, from +418 up."]}}